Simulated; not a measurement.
{"formula": "SrIrO3", "space_group": "R-3c", "property": "band gap", "method": {"name": "HSE06, without phonons or spin–orbit coupling", "program": "dft", "known_error": "In our one test on a magnet of a 4d or 5d metal HSE06's gap was about 2 eV wider than the measured one, and in 44 magnetic insulators of 3d metals it missed by 0.7 eV on average."}, "notes": ["The least direct gap is taken within one spin.", "HSE06's band edges were sought on its k-mesh, at points where the ground state's bands lie at or near their edges, and where its own levels pointed to a narrower gap. So a place that symmetry doesn't fix is usually taken from those bands, and is only rough.", "HSE06 with spin–orbit coupling isn't set up here for magnets.", "Spin–orbit coupling, which is left out, may change this gap.", "An atomic sphere holds only a third to three quarters of a 4d or 5d ion's spin.", "Coordinates of k are in the reciprocal axes of the conventional cell.", "The remaining notes are on the crystal's structure and ground state.", "Without a U, r²SCAN can turn an insulating oxide or halide with moments into a metal.", "The magnetic orders were compared without spin–orbit coupling, which is strong on Ir, and can change which is lowest.", "r²SCAN can give a metal moments that are too large, or that the real one lacks, and can choose the wrong order."], "caution": "Some of these results are doubtful; see the notes after them.", "structure": {"cell": {"a": 5.671, "c": 13.229}, "sites": [["Sr", "6a", 0, 0, 0.25], ["Ir", "6b", 0, 0, 0], ["O", "18e", 0.4273, 0, 0.25]], "relaxed_in": "r²SCAN", "starting_structure": "a calculated one from the Alexandria database"}, "values": {"band_gap_eV": 0.44, "gap_type": "indirect", "valence_top_at": "zone-boundary point k = (0, 0.5, 1)", "conduction_bottom_at": "near k = (0.26, 0.26, 0)", "least_direct_gap_eV": 0.6, "least_direct_gap_at": "near k = (0.1, 0.13, 0.04)", "band_gap_with_spin_orbit_eV": null, "sizes_of_the_largest_moments_within_atomic_spheres_μB": {"Ir": 0.5, "O": 0.11}}, "measured": ["Measured on SrIrO3 (Pnma): band gap 0 eV (a metal, no gap)."], "ground_state": {"method": "r²SCAN", "program": "dft", "energy_above_hull_meV_per_atom": 57, "band_gap_eV": 0.0, "band_gap_with_spin_orbit_eV": 0.0, "magnetic_order": "ferromagnetic"}, "notes_on_the_results": {"notes": ["Both edges belong to the minority spin.", "HSE06's state is the lower of two that were found with the d or f orbitals filled differently, by 1 meV per atom.", "HSE06 can hold up moments and open a false gap in a compound of a 4d or 5d metal that is really a metal, as many ruthenates and molybdates are.", "The remaining notes are on the crystal's structure and ground state.", "The crystal's relaxation began in space group I4/mcm with 10 atoms in the primitive cell, and didn't keep that symmetry.", "The crystal lies 57 meV per atom above another structure of this formula, one built by analogy with a form of CaIrO₃, in space group Cmcm.", "Another structure of this formula, one from the Materials Project in space group C2/c, lies 21 meV per atom below the crystal.", "Spin–orbit coupling takes the ground state's largest spin moment from 0.47 to 0.24 μB."]}, "run_times": {"this_property": ["HSE06 single point with band energies, 8 runs (10 atoms, 5×5×5 k-mesh, spin-polarised): from 50 s (bands at 7 k-points) to 97 s (bands at 13 k-points) on 16 vCPUs, summing to 9.4 min.", "PBEsol+U single point, 5 runs (10 atoms, 3×3×3 k-mesh, spin-polarised): 9 s each on 4 vCPUs (Intel Xeon), summing to 45 s.", "PBEsol+U search for the lowest filling of the orbitals (10 atoms, 3×3×3 k-mesh, spin-polarised, light settings): 84 s on 4 vCPUs (Intel Xeon).", "PBEsol+U single point (10 atoms, 3×3×3 k-mesh, spin-polarised): 11 s on 4 vCPUs (Intel Xeon).", "Together these used 2.7 vCPU-hours."]}}